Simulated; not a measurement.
{"formula": "CsLiRu2O8", "space_group": "C2/m", "property": "relaxed structure and formation energy", "method": {"name": "r²SCAN", "program": "dft", "known_error": "On oxides and halides in our tests, it missed measured formation enthalpies by 0.07 eV per atom and volumes by 1% on average. Its competing phases and elements may have used any of our builds. Put on one zero, their energies agreed within 0.13 meV per atom in nine of ten, but about one magnetic run in fifty ended in another state."}, "notes": ["A learned potential took the relaxation's first steps, and DFT finished it. No distortion of lower symmetry was looked for, except any that an order of spins or orbitals brings, so the crystal may be unstable against one.", "The hull is built from a list of measured and predicted phases of these elements, in the same method. Most of those were relaxed by a learned potential and then loosely by DFT, which in a few left the potential's cell as it was.", "In our tests the cohesive energies of 22 transition metals missed by 0.4 eV per atom on average, and a compound carries its elements' errors in proportion.", "The states at the Fermi level are averaged over about 0.1 eV.", "A label such as O1 counts that element's sites, in the structure's order.", "The formation energy is relative to bcc Cs, bcc Li, hcp Ru and O₂ molecules.", "Our list of phases has no other structure of this formula, so none was compared.", "Without a U, r²SCAN can turn an insulating oxide or halide with moments into a metal.", "The calculation leaves out spin–orbit coupling, which is strong on Ru, and can change or remove the moments, and with them the order and any gap.", "r²SCAN can give a metal moments that are too large, or that the real one lacks, and can choose the wrong order."], "caution": "Some of these results are doubtful; see the notes after them.", "values": {"formation_energy_eV_per_atom": -1.194, "energy_above_hull_meV_per_atom": 42, "cohesive_energy_eV_per_atom": 4.33, "band_gap_eV": 0.0, "states_at_fermi_level_per_eV_per_atom": 0.61, "unenhanced_sommerfeld_coefficient_mJ_per_K2_per_mol_of_atoms": 1.43, "density_g_per_cm3": 3.72, "volume_Å3_per_atom": 17.47, "magnetic_order": "ferromagnetic", "kind_of_order_is_decided_in_this_method": false, "net_moment_μB_per_formula_unit": 2.0, "dimensions_of_bonding": 3, "is_polar": false, "nearest_neighbours_Å": {"Ru–O": 1.71, "Li–O": 2.04, "Cs–O": 3.12}, "neighbours": {"Cs": "10 O (4 at 3.12, 2 at 3.17 and 4 at 3.37 Å)", "Li": "6 O (2 at 2.04 and 4 at 2.13 Å) [LiO₆ octahedron]", "Ru": "4 O (1 at 1.71 and 3 at 1.73 Å) [RuO₄ tetrahedron, angles 108 to 114°]", "O1": "1 Ru at 1.71 Å and 1 Li at 2.04 Å", "O2": "1 Ru at 1.73 Å and 3 Cs (1 at 3.17 and 2 at 3.37 Å)", "O3": "1 Ru at 1.73 Å, 1 Li at 2.13 Å and 1 Cs at 3.12 Å"}, "shortest_distances_of_other_pairs_Å": {"Li–Ru": 3.49, "Cs–Ru": 3.94, "Ru–Ru": 3.96}, "lowest_mixture_of_other_formulas": [{"formula": "CsRuO4", "space_group": "Pnma", "share_of_atoms": 0.5, "formation_energy_eV_per_atom": -1.235, "structure_is_by_analogy": true}, {"formula": "LiRuO3", "space_group": "Pnna", "share_of_atoms": 0.417, "formation_energy_eV_per_atom": -1.48, "structure_is_from": "our own calculations"}, {"formula": "O2", "space_group": "C2/m", "share_of_atoms": 0.083, "formation_energy_eV_per_atom": -0.028, "structure_is_from": "the Materials Project"}], "energy_above_that_mixture_meV_per_atom": 42}, "structure": {"cell": {"a": 8.579, "b": 5.845, "c": 8.46, "beta": 98.83}, "sites": [["Cs", "2a", 0, 0, 0], ["Li", "2c", 0, 0, 0.5], ["Ru", "4i", 0.391, 0, 0.6901], ["O", "4i", 0.2407, 0, 0.5316], ["O", "4i", 0.3293, 0, 0.8749], ["O", "8j", -0.0042, 0.2577, 0.3219]], "relaxed_in": "r²SCAN", "before_relaxation": {"source": "a calculated one from the Alexandria database", "space_group": "C2/m", "cell": {"a": 9.093, "b": 5.926, "c": 8.64, "beta": 97.09}, "sites": [["Cs", "2a", 0, 0, 0], ["Li", "2c", 0, 0, 0.5], ["Ru", "4i", 0.3793, 0, 0.6961], ["O", "4i", 0.2285, 0, 0.551], ["O", "4i", 0.3232, 0, 0.8834], ["O", "8j", 0.0137, 0.257, 0.3226]]}}, "notes_on_the_results": {"notes": ["Through its 6 O, Li shares corners with 6 Ru. Through its 4 O, Ru shares corners with 3 Li. That count leaves out Cs.", "The magnetic order is undecided, since the lowest states are too close to rank with confidence."]}, "run_times": {"relaxation_and_ground_state": ["The learned potential PET-MAD, first guess at the structure, which DFT may not use (12 atoms): 13 s on 4 vCPUs (Intel Xeon).", "r²SCAN single point, 2 runs (12 atoms): 11 s (128 k-points, light settings) and 18 s (48 k-points, spin-polarised) on 4 vCPUs (Intel Xeon).", "r²SCAN single point, 17 runs (spin-polarised): from 5 s (24 atoms, 64 k-points, light settings) to 62 s (24 atoms, 240 k-points) on 16 vCPUs, summing to 5.3 min.", "r²SCAN relaxation, 2 runs (spin-polarised, 8 steps): 17 s (12 atoms, 196 k-points) and 36 s (24 atoms, 96 k-points) on 16 vCPUs (AMD EPYC).", "r²SCAN single point with band energies, 2 runs (12 atoms, 480 k-points, spin-polarised): 27 s (bands at 32 k-points) and 45 s (bands at 308 k-points) on 16 vCPUs (Intel Xeon).", "Together these used 2.0 vCPU-hours."]}}